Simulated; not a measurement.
{"formula": "KAl2Br7", "space_group": "P2_1/c", "property": "surface energy and band edges", "of": {"face": "(0 0 1)", "termination": "Al, with Br at 0.18 Å beneath it as cut"}, "method": {"name": "r²SCAN+rVV10 on a slab, with HSE06 for the band edges that are marked so", "program": "dft", "known_error": "In our tests on ten faces, ionisation energies were on average 0.4 eV off in HSE06 and 0.8 in r²SCAN, and up to 1.1 and 1.7 too low (MgO), and seven faces' affinities 0.3 and 0.4 eV off on average, and up to 0.9 and 1.2; the surface energy is untested."}, "notes": ["The band edges are the crystal's own, and leave out the face's states in the gap.", "The cut breaks 3.6 Al–Br (2.30 to 2.42 Å) and 3.6 K–Br (3.32 to 3.44 Å) bonds per nm², for the two new faces together.", "The slab is bare and stoichiometric. A learned potential (PET-OMat) chose its cut and starting positions, from which r²SCAN+rVV10 relaxed it, with its middle held. A reconstruction may have been missed.", "The remaining notes are on the crystal's structure and ground state.", "The gap of a halide in r²SCAN+rVV10 is typically 25 to 35% too narrow, by our tests."], "caution": "Some of these results are doubtful; see the notes after them.", "values": {"surface_energy_J_per_m2": 0.19, "ionisation_energy_eV": 7.39, "electron_affinity_eV": 2.62, "ionisation_energy_hse06_eV": 7.87, "electron_affinity_hse06_eV": 2.49, "gap_at_face_eV": 4.28, "filled_surface_states_above_valence_top_eV": 0.49, "tensile_surface_stress_averaged_over_directions_N_per_m": 0.0, "outer_atoms_move_out_from_slab_middle_A": {"Al": -0.88}}, "structure": {"cell": {"a": 10.467, "b": 10.592, "c": 14.295, "beta": 123.27}, "sites": [["K", "4e", 0.1076, 0.1097, 0.3768], ["Al", "4e", 0.172, 0.7135, 0.4562], ["Al", "4e", 0.3951, 0.2083, 0.7938], ["Br", "4e", 0.0337, 0.0811, 0.1225], ["Br", "4e", 0.158, 0.6267, 0.0588], ["Br", "4e", 0.2138, 0.7114, 0.8257], ["Br", "4e", 0.2054, 0.0992, 0.7937], ["Br", "4e", 0.3764, 0.2194, 0.6276], ["Br", "4e", 0.38, 0.5769, 0.5873], ["Br", "4e", 0.4371, 0.1023, 0.3812]], "relaxed_in": "r²SCAN+rVV10", "starting_structure": "a measured one from the Crystallography Open Database", "slab": {"atoms": 80, "thickness_A": 23.9, "surface_cell": {"a": 10.47, "b": 10.59, "gamma": 90.0}}}, "ground_state": {"method": "r²SCAN+rVV10", "program": "dft", "energy_above_hull_meV_per_atom": 11, "magnetic_order": "none"}, "notes_on_the_results": {"notes": ["Relaxing forms new Al–Br bonds of 2.27 Å in place of severed ones.", "It moves Br atoms by up to 2.9 Å, so the values are of a face that has rearranged, and may no longer end as it was cut.", "Another cut of this face gives 0.16 J/m²."]}, "run_times": {"this_property": ["The learned potential PET-OMat, first guess at the structure, which DFT may not use (40 atoms): 9 s on 4 vCPUs (Intel Xeon).", "The learned potential PET-OMat, screening and relaxations of candidate slabs, 4 runs: from 96 s (at most 128 atoms, 1 face) to 14 min (at most 128 atoms, 13 faces) on 16 vCPUs (AMD EPYC), summing to 22 min.", "r²SCAN+rVV10 relaxation in a fixed cell, 8 runs (4 k-points, cell with vacuum): from 30 s (40 atoms, 5 steps) to 3.3 min (120 atoms, 10 steps) on 16 vCPUs, summing to 9.8 min.", "r²SCAN+rVV10 single point, 15 runs: from 12 s (40 atoms, 12 k-points) to 80 s (120 atoms, 4 k-points, cell with vacuum) on 16 vCPUs (AMD EPYC), summing to 6.7 min.", "r²SCAN+rVV10 single point with band energies, 5 runs: from 11 s (40 atoms, 6 k-points, bands at 1 k-point) to 2.3 min (120 atoms, 4 k-points, bands at 14 k-points, cell with vacuum) on 16 vCPUs (AMD EPYC), summing to 7.7 min.", "HSE06 single point (40 atoms, 4 k-points): 19 s on 32 vCPUs (AMD EPYC).", "HSE06 single point, 4 runs (cell with vacuum): from 42 s (40 atoms, 2 k-points) to 2.3 min (80 atoms, 2 k-points) on 16 vCPUs (AMD EPYC), summing to 6.0 min.", "Together these used 14 vCPU-hours.", "These runs were for 4 cuts of its faces together."]}}